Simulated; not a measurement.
{"formula": "AlAs", "crystal": "AlAs", "space_group": "F-43m", "property": "how much a point defect lowers the lattice thermal conductivity", "of": {"defect": "Zr on Al's site", "site": "4a (0, 0, 0)", "charge": 1, "unpaired_electrons": 0, "guest's_distance_from_that_site_in_r²SCAN_Å": 0.0, "masses_amu": {"Zr": 91.2, "Al": 27.0}, "1e20_per_cm3_as_percent_of_the_atoms": 0.23}, "series": ["Defects on Al's site in AlAs, at a charge of +1, as scatterers of heat", "Zr on Al's site in AlAs, at each charge, as a scatterer of heat", "Zr on Al's site in different crystals, at a charge of +1, as a scatterer of heat"], "method": {"programs": "VASP 6.6.1 for the forces, phono3py 4.13 for three-phonon scattering and the Boltzmann equation, FourPhonon 1.3 for four-phonon scattering, and our own scripts for the sum over the three lowest branches, isotope scattering (by Tamura's formula), relaxations, force constants and T-matrix", "steps": ["The defect's spin and starting structure were taken from a separate search of ours in VASP, among several structures. By that search's energies in r²SCAN, set against HSE06's band edges, this is its stable charge for Fermi levels from 0 to 1.45 eV above the valence-band top, in a gap of 2.09 eV.", "It was relaxed in r²SCAN in supercells of 64 and 216 sites, and from r²SCAN's structure in HSE06 and in PBEsol in 64, each at that method's own lattice constants, in a uniform background charge. Since one k-point can distort a defect in the small supercell, r²SCAN relaxed it there with 4 symmetric ones, and the force that one alone then leaves was taken out of the other two methods' relaxations. Its distances and stretching constants are given for the large supercell in r²SCAN, and for the small one in the other two.", "In each of those, force constants were calculated for the guest and its first neighbours, and for any far-moved or spin-bearing atoms and their neighbours, by moves of ±0.02 Å, with symmetry used for equivalent atoms. In r²SCAN's small supercell that was done for the nearest 17 atoms, out to about the second neighbours, and every method takes the outer ones' part from there. HSE06 and PBEsol take the change from the small supercell to the large one from r²SCAN. Further out, to about 11 Å, the change in the force constants comes from the defect's strain and the pure crystal's third-order constants.", "Each phonon's rate of scattering is the T-matrix's, which holds to all orders for one defect in an endless crystal (after Mingo and others, 2010). It's averaged over the defect's orientations, multiplied by the concentration, and added to the phonon's other rates. A rate that is given for a frequency is a weighted mean over the phonons within about 12% of it, each scaled to it as the fourth power (or within about 20% and as the square, for the pure crystal's). So near a sharp resonance it can be far from the rate at that very frequency. Mass and bonds interfere, so their separate parts don't add up to the whole. A resonance here is a frequency at which one scattering channel's phase shift rises through an odd multiple of π/2, where that channel scatters as strongly as it can. It may be sharp or very broad, and is counted only if the shift goes on by at least 0.1π before it falls back. The shifts are found with the crystal's spectrum smoothed over about 0.2% of its highest frequency, so a resonance that needs a sharper feature of that spectrum, such as a flat band's edge, isn't counted. In 200 tests on coarser grids of frequencies and wavevectors, 96% gave the same result within 3%. In the others the lowest resonance moved by up to 60%, or was found on only one grid.", "The pure crystal was relaxed in each method, at 0 K and with no thermal expansion. HSE06's was relaxed in r²SCAN with the hybrid's change in the forces and stress added, as found in a supercell of 64 atoms.", "Its harmonic force constants come from moving each atom by ±0.02 Å, in r²SCAN in a supercell of 216 atoms. HSE06's and PBEsol's are those, plus the method's own difference from r²SCAN in 64 atoms. Each supercell has one k-point, away from Γ, and a cutoff of 420 eV. The dipoles' long-range part has VASP's Born charges in PBEsol, and the electronic permittivity in r²SCAN from our DFT code. It's multiplied by 0.99 in HSE06 and 0.89 in PBEsol, as fitted to their distant force constants.", "Its third- and fourth-order constants were fitted to the forces in small, randomly shaken supercells, in r²SCAN and in PBEsol. HSE06 has no fit of its own. It takes r²SCAN's, with the third order multiplied by 1.01, the ratio of the two methods' cubic forces in one shaken supercell.", "The conductivity is the lattice's alone, with three-phonon, four-phonon and natural isotope scattering, and is a mean over directions unless one is named. Relaxation times were summed over a mesh of 29,791 wavevectors, except in the three lowest branches, which our own script summed over 6,000 distinct ones that crowd towards Γ. There the three- and four-phonon rates are interpolated, with the three-phonon ones near Γ calculated on meshes two and four times as fine. For longer waves than were calculated, both are taken to fall as the square of the frequency. What the full solution of the Boltzmann equation adds to the relaxation times' result was taken from a mesh of 9,261 wavevectors, and the tunnelling between branches was added."], "known_error": "This method missed our pass mark against measurements at 300 K. For 11 impurities that give few free carriers, r²SCAN's added thermal resistivity is typically off by a factor of 1.6, either way, where the mark was 1.5. The worst three are off by 2.5 to 3, and the conductivity itself typically by 22%. Of 21 pairs of their samples that differ clearly, 15 are in the right order. A twelfth impurity gave no result. It's much worse for dopants that give free carriers. For five in Si, 3C-SiC and GaN, the measured added resistivity is typically four times r²SCAN's, and can be far more, probably because the carriers' own scattering is left out. So these values aren't those of a crystal with that many free carriers. The change in the force constants is cut off beyond the nearest atoms, in every method alike. Against r²SCAN's own forces for a frozen sound wave, on ten dopants, that put the bonds' part of the scattering off by about 10% in the middle of the acoustic band, and by a typical factor of 1.5 (2.7 at worst) at the lowest frequencies tested, either way. Against published calculations of 12 defects, r²SCAN's added resistivity is within 40% for nine. For three shallow dopants it's about two to four times smaller than theirs, which we haven't explained."}, "results": {"r²SCAN": {"mean_conductivity_at_300_K_without_free_carriers_W_per_m_K": {"pure": 99.9, "1e17 per cm³": 99.4, "1e18 per cm³": 94.7, "1e19 per cm³": 71.3, "1e20 per cm³": 32.6, "1e21 per cm³": 11.2}, "defects_per_cm3_that_lower_it_by": {"a tenth": 2.1e+18, "half": 3.4e+19}, "with_1e20_defects_per_cm3": {"fall_at_300_K_percent": 67, "added_thermal_resistivity_at_300_K_m_K_per_kW": 21, "conductivity_at_300_K_with_part_of_the_scattering_W_per_m_K": {"the change of mass alone": 50.4, "the change of the bonds alone": 39.2}, "other_conductivities_W_per_m_K": {"at 200 K": {"pure": 173, "with_defects": 44.1}, "at 400 K": {"pure": 68.4, "with_defects": 26.5}, "at 600 K": {"pure": 39.9, "with_defects": 19.4}, "with boundaries that limit free paths to 20 nm, at 300 K": {"pure": 9.52, "with_defects": 6.83}, "with boundaries that limit free paths to 100 nm, at 300 K": {"pure": 27.6, "with_defects": 13.5}, "with boundaries that limit free paths to 1000 nm, at 300 K": {"pure": 68.7, "with_defects": 22.2}}, "below_which_half_of_the_heat_is_carried_by_relaxation_times_at_300_K": {"frequency_THz": {"pure": 2.5}, "free_path_nm": {"pure": 350}}, "mean_scattering_rates_of_phonons_at_300_K_per_ns": {"0.5 THz": {"by_the_defects": 0.055, "by_their_mass_alone": 0.012, "by_their_bonds_alone": 0.042, "in_the_pure_crystal": 1.0}, "1 THz": {"by_the_defects": 1.1, "by_their_mass_alone": 0.24, "by_their_bonds_alone": 0.78, "in_the_pure_crystal": 3.3}, "1.5 THz": {"by_the_defects": 12, "by_their_mass_alone": 2.0, "by_their_bonds_alone": 5.3, "in_the_pure_crystal": 4.8}, "2 THz": {"by_the_defects": 160, "by_their_mass_alone": 15, "by_their_bonds_alone": 31, "in_the_pure_crystal": 7.1}, "3 THz": {"by_the_defects": 77, "by_their_mass_alone": 37, "by_their_bonds_alone": 70, "in_the_pure_crystal": 18}, "4 THz": {"by_the_defects": 58, "by_their_mass_alone": 22, "by_their_bonds_alone": 45, "in_the_pure_crystal": 54}}}, "lowest_resonance": {"frequency_THz": 2.1}, "the_guest's_neighbours": [{"to": "4 As", "distance_Å": 2.59, "stretching_constant_eV_per_Å2": 8.2}], "Al's_neighbours_in_the_pure_crystal": [{"to": "4 As", "distance_Å": 2.46, "stretching_constant_eV_per_Å2": 5.8}], "principal_stiffnesses_against_moving_that_atom_alone_eV_per_Å2": {"Zr": [13.1, 13.1, 13.1], "Al in the pure crystal": [10.1, 10.1, 10.1]}}, "HSE06": {"mean_conductivity_at_300_K_without_free_carriers_W_per_m_K": {"pure": 99.6, "1e17 per cm³": 99.0, "1e18 per cm³": 94.3, "1e19 per cm³": 71.0, "1e20 per cm³": 32.3, "1e21 per cm³": 10.9}, "defects_per_cm3_that_lower_it_by": {"a tenth": 2.1e+18, "half": 3.4e+19}, "with_1e20_defects_per_cm3": {"fall_at_300_K_percent": 68, "added_thermal_resistivity_at_300_K_m_K_per_kW": 21, "conductivity_at_300_K_with_part_of_the_scattering_W_per_m_K": {"the change of mass alone": 50.7, "the change of the bonds alone": 38.8}, "other_conductivities_W_per_m_K": {"at 200 K": {"pure": 173, "with_defects": 43.5}, "at 400 K": {"pure": 68.3, "with_defects": 26.3}, "at 600 K": {"pure": 40.2, "with_defects": 19.4}, "with boundaries that limit free paths to 20 nm, at 300 K": {"pure": 9.58, "with_defects": 6.84}, "with boundaries that limit free paths to 100 nm, at 300 K": {"pure": 27.6, "with_defects": 13.5}, "with boundaries that limit free paths to 1000 nm, at 300 K": {"pure": 68.2, "with_defects": 22.2}}, "below_which_half_of_the_heat_is_carried_by_relaxation_times_at_300_K": {"frequency_THz": {"pure": 2.5}, "free_path_nm": {"pure": 360}}, "mean_scattering_rates_of_phonons_at_300_K_per_ns": {"0.5 THz": {"by_the_defects": 0.058, "by_their_mass_alone": 0.012, "by_their_bonds_alone": 0.045, "in_the_pure_crystal": 1.1}, "1 THz": {"by_the_defects": 1.2, "by_their_mass_alone": 0.25, "by_their_bonds_alone": 0.84, "in_the_pure_crystal": 3.3}, "1.5 THz": {"by_the_defects": 13, "by_their_mass_alone": 2.0, "by_their_bonds_alone": 5.8, "in_the_pure_crystal": 4.5}, "2 THz": {"by_the_defects": 180, "by_their_mass_alone": 16, "by_their_bonds_alone": 35, "in_the_pure_crystal": 7.2}, "3 THz": {"by_the_defects": 76, "by_their_mass_alone": 36, "by_their_bonds_alone": 71, "in_the_pure_crystal": 19}, "4 THz": {"by_the_defects": 58, "by_their_mass_alone": 22, "by_their_bonds_alone": 46, "in_the_pure_crystal": 46}}}, "lowest_resonance": {"frequency_THz": 2.1}, "the_guest's_neighbours": [{"to": "4 As", "distance_Å": 2.59, "stretching_constant_eV_per_Å2": 8.3}], "Al's_neighbours_in_the_pure_crystal": [{"to": "4 As", "distance_Å": 2.46, "stretching_constant_eV_per_Å2": 5.9}], "principal_stiffnesses_against_moving_that_atom_alone_eV_per_Å2": {"Zr": [13.1, 13.1, 13.1], "Al in the pure crystal": [10.2, 10.2, 10.2]}}, "PBEsol": {"mean_conductivity_at_300_K_without_free_carriers_W_per_m_K": {"pure": 70.6, "1e17 per cm³": 70.3, "1e18 per cm³": 67.3, "1e19 per cm³": 52.7, "1e20 per cm³": 26.1, "1e21 per cm³": 9.2}, "defects_per_cm3_that_lower_it_by": {"a tenth": 2.5e+18, "half": 4.5e+19}, "with_1e20_defects_per_cm3": {"fall_at_300_K_percent": 63, "added_thermal_resistivity_at_300_K_m_K_per_kW": 24, "conductivity_at_300_K_with_part_of_the_scattering_W_per_m_K": {"the change of mass alone": 42.4, "the change of the bonds alone": 30.2}, "other_conductivities_W_per_m_K": {"at 200 K": {"pure": 122, "with_defects": 35.5}, "at 400 K": {"pure": 48.3, "with_defects": 21.0}, "at 600 K": {"pure": 28.2, "with_defects": 15.1}, "with boundaries that limit free paths to 20 nm, at 300 K": {"pure": 8.2, "with_defects": 5.85}, "with boundaries that limit free paths to 100 nm, at 300 K": {"pure": 21.5, "with_defects": 11.1}, "with boundaries that limit free paths to 1000 nm, at 300 K": {"pure": 47.8, "with_defects": 17.9}}, "below_which_half_of_the_heat_is_carried_by_relaxation_times_at_300_K": {"frequency_THz": {"pure": 2.1}, "free_path_nm": {"pure": 310}}, "mean_scattering_rates_of_phonons_at_300_K_per_ns": {"0.5 THz": {"by_the_defects": 0.094, "by_their_mass_alone": 0.015, "by_their_bonds_alone": 0.077, "in_the_pure_crystal": 1.4}, "1 THz": {"by_the_defects": 2.1, "by_their_mass_alone": 0.33, "by_their_bonds_alone": 1.6, "in_the_pure_crystal": 3.4}, "1.5 THz": {"by_the_defects": 37, "by_their_mass_alone": 3.3, "by_their_bonds_alone": 13, "in_the_pure_crystal": 5.1}, "2 THz": {"by_the_defects": 140, "by_their_mass_alone": 33, "by_their_bonds_alone": 97, "in_the_pure_crystal": 14}, "3 THz": {"by_the_defects": 67, "by_their_mass_alone": 22, "by_their_bonds_alone": 59, "in_the_pure_crystal": 35}, "4 THz": {"by_the_defects": 51, "by_their_mass_alone": 18, "by_their_bonds_alone": 45, "in_the_pure_crystal": 43}}}, "lowest_resonance": {"frequency_THz": 1.8}, "the_guest's_neighbours": [{"to": "4 As", "distance_Å": 2.58, "stretching_constant_eV_per_Å2": 8.1}], "Al's_neighbours_in_the_pure_crystal": [{"to": "4 As", "distance_Å": 2.46, "stretching_constant_eV_per_Å2": 5.8}], "principal_stiffnesses_against_moving_that_atom_alone_eV_per_Å2": {"Zr": [12.6, 12.6, 12.6], "Al in the pure crystal": [9.6, 9.6, 9.6]}}}, "agreement": "At 300 K, 1e20 of these defects per cm³ lower the mean conductivity by 67% in r²SCAN, 68% in HSE06 and 63% in PBEsol. So the methods agree closely on the added resistivity, whose largest value is 1.17 times the smallest. Beside that of the Al that it replaces, the guest's mean stiffness is 30% higher in r²SCAN, 29% higher in HSE06 and 31% higher in PBEsol. In every method the change of the bonds alone scatters more than that of mass. The lowest resonance is at 2.1 THz in r²SCAN, 2.1 THz in HSE06 and 1.8 THz in PBEsol.", "structure": {"host": {"cell_in_Å": {"r²SCAN": {"a": 5.677}, "HSE06": {"a": 5.676}, "PBEsol": {"a": 5.682}}, "sites_in_r²SCAN": [["Al", "4a", 0.0, 0.0, 0.0], ["As", "4c", 0.25, 0.25, 0.25]], "starting_structure": "a measured one from the Crystallography Open Database"}, "the_guest's_place_in_r²SCAN_as_fractions_of_the_cell": [0.0, 0.0, 0.0], "nearby_atoms_in_r²SCAN_in_Å_from_the_guest_with_x_along_a_and_y_in_the_plane_of_a_and_b": [["Zr", 0.0, 0.0, 0.0], ["As", 1.5, 1.5, 1.5], ["As", -1.5, 1.5, -1.5], ["As", 1.5, -1.5, -1.5], ["As", -1.5, -1.5, 1.5], ["Al", 2.88, 2.88, -0.02], ["Al", -2.88, -2.88, -0.02], ["Al", -2.88, -0.02, -2.88], ["Al", 0.02, 2.88, -2.88], ["Al", 2.88, -0.02, 2.88], ["Al", 0.02, -2.88, 2.88], ["Al", 2.88, -2.88, 0.02], ["Al", -0.02, -2.88, -2.88], ["Al", 2.88, 0.02, -2.88], ["Al", -2.88, 2.88, 0.02], ["Al", -2.88, 0.02, 2.88], ["Al", -0.02, 2.88, 2.88]]}, "notes": {"on all the methods": ["These values are for this defect alone, spread at random, with no clusters or precipitates. The higher concentrations may be far more than the crystal can dissolve.", "A charged defect comes with free carriers or with other defects that balance its charge, and their own scattering is left out, as is any heat that carriers conduct. For a shallow dopant, the free carriers can scatter more than the dopant does.", "The charge's pull on the ions is included only within the supercell. In 16 tests in r²SCAN, carrying it on to 11 Å by Coulomb's law typically raised the added resistivity by about 10% (from −4 to +21%), so it's probably a little low here, unless other charges screen that pull. The rates at the lowest frequencies typically rose by half, and at most nearly threefold, while some others fell. In 56 more tests it moved the lowest resonance by over 10% in about a tenth, and at most by a factor of two.", "Spin–orbit coupling is left out.", "In r²SCAN, the added resistivity at 1e20 per cm³ changes by 1.1% without the finest mesh of wavevectors, by relaxation times, and by 0.87% if the second neighbours' own force constants come from the strain alone.", "The pure crystal's own force constants and scattering rates were calculated once beforehand, in 100 core-hours, which the runs below leave out.", "VASP prints its BRMIX warning once in a charged cell's first, rough run, since that starts from neutral atoms' density. That one is harmless."], "on r²SCAN": ["Left free, it lost some of the symmetry of r²SCAN's structure in the small supercell, but gained under 1 meV by that. The single k-point lacks that symmetry too and is the likely cause, so it was relaxed again with the symmetry held, and that is the structure used."], "on PBEsol": ["Left free, it lost some of the symmetry of r²SCAN's structure in the small supercell, but gained under 1 meV by that. The single k-point lacks that symmetry too and is the likely cause, so it was relaxed again with the symmetry held, and that is the structure used."]}, "run_times": ["r²SCAN relaxation in VASP, 3 runs (64 to 216 atoms): 374 to 649 s each on 32 vCPUs (AMD EPYC, Intel Xeon).", "r²SCAN relaxation in VASP (64 atoms): 98 s on 16 vCPUs (Intel Xeon).", "r²SCAN force constants in VASP (64 atoms): 432 s on 16 vCPUs (Intel Xeon).", "the change in the force constants, and the supercell's stability, 4 runs: 1 to 2 s each on 4 vCPUs (Intel Xeon).", "r²SCAN force constants in VASP, 2 runs (216 atoms): 1,091 to 1,999 s each on 32 vCPUs (AMD EPYC, Intel Xeon).", "the T-matrix, and the Boltzmann equation in phono3py, 3 runs: 303 to 470 s each on 16 vCPUs (AMD EPYC, Intel Xeon).", "the scattering's phase shifts, for any resonances, 3 runs: 62 to 84 s each on 16 vCPUs (AMD EPYC).", "HSE06 relaxation in VASP (64 atoms): 268 s on 16 vCPUs (AMD EPYC).", "HSE06 force constants in VASP (64 atoms): 1,275 s on 16 vCPUs (Intel Xeon).", "PBEsol relaxation in VASP, 2 runs (64 atoms): 51 to 111 s each on 16 vCPUs (AMD EPYC).", "PBEsol force constants in VASP (64 atoms): 229 s on 16 vCPUs (AMD EPYC)."]}